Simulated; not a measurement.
{"formula": "Sr2ZnRhO6", "space_group": "R-3", "property": "magnetic ground state among collinear orders", "method": {"name": "r²SCAN", "program": "dft", "known_error": "On insulators without a U in our tests, it told rightly whether a magnet has a net moment or is an antiferromagnet in 124 of 135, missed measured ordered moments by 0.4 μB on average, and gave an order to 9 of 22 that really have none."}, "notes": ["The moments are spins alone, and a site's is that within a sphere whose radius is about 0.4 of its atom's shortest bond. That holds only a third to three quarters of a 4d or 5d ion's spin."], "caution": "Some of these results are doubtful; see the notes after them.", "values": {"magnetic_order": "antiferromagnetic", "kind_of_order_is_decided_in_this_method": true, "net_moment_μB_per_formula_unit": 0.0, "site_moments_μB": {"Rh": [1.24, -1.24], "O": [0.18, -0.18]}, "list_of_orders": [{"order": "the ground state's order (spins opposed in 2/3 of the Rh–Rh pairs at 5.54 Å)", "energy_meV_per_magnetic_atom": -34}, {"order": "spins opposed in all of the Rh–Rh pairs at 5.54 Å", "energy_meV_per_magnetic_atom": -30}, {"order": "spins opposed in 1/3 of the Rh–Rh pairs at 5.54 Å", "energy_meV_per_magnetic_atom": -23}, {"order": "parallel spins", "energy_meV_per_magnetic_atom": 0}]}, "structure": {"cell": {"a": 5.608, "c": 13.484}, "sites": [["Sr", "6c", 0, 0, 0.2499], ["Zn", "3a", 0, 0, 0], ["Rh", "3b", 0, 0, 0.5], ["O", "18f", 0.0125, 0.458, 0.2482]], "relaxed_in": "r²SCAN", "starting_structure": "a calculated one from the Alexandria database"}, "ground_state": {"method": "r²SCAN", "program": "dft", "energy_above_hull_meV_per_atom": 0}, "notes_on_the_results": {"notes": ["By their coarse meshes of k-points, the list's energies can be several meV off.", "Spins are opposed in 2/3 of the Rh–Rh pairs at 5.54 Å and in 2/3 at 5.61 Å. The spins form alternating (012) layers, 3.9 Å apart.", "This is the lowest state found from five collinear starts. The list's distances and energies, per Rh, are from rougher runs with fewer k-points, on the structure relaxed from parallel spins. With the full k-points, and relaxed only where that promised a gain, this state lies 34 meV per Rh below parallel spins. The list leaves out the state without moments, which lies at +492.", "Without a U, the gap in r²SCAN of a compound with moments on an open d shell can be several times too narrow.", "The ground state leaves out spin–orbit coupling, which is strong on Rh, and can change or remove the moments, and with them the order and any gap."]}}